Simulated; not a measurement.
{"formula": "Sc3IrSi3", "space_group": "C2/m", "property": "electric field gradients and quadrupole couplings", "method": {"name": "r²SCAN", "program": "dft", "known_error": "These runs use's own PAW data, which differ from the ground state's."}, "notes": ["The gradients are for atoms at rest. Vzz is the tensor's principal value of largest size. A coupling is the size of eQVzz/h, for the isotope's tabulated quadrupole moment Q (Stone, IAEA, INDC(NDS)-0833, 2021). A site's number counts its element's sites in the structure's order.", "Spin–orbit coupling is left out, which can move the gradients at and beside Ir. In our tests it moved some heavy elements' by next to nothing, and Bi's in Bi₂Se₃ by over half."], "caution": "The crystal's structure or ground state is in some doubt; see the notes after the results.", "values": {"sites": {"Sc1": {"Vzz_1e21_V_per_m2": -1.25, "asymmetry": 0.14, "isotope": "45Sc", "quadrupole_coupling_size_MHz": 6.64, "highest_NQR_line_MHz": 1.42}, "Sc2": {"Vzz_1e21_V_per_m2": -1.34, "asymmetry": 0.68, "isotope": "45Sc", "quadrupole_coupling_size_MHz": 7.12, "highest_NQR_line_MHz": 1.45}, "Sc3": {"Vzz_1e21_V_per_m2": -1.54, "asymmetry": 0.19, "isotope": "45Sc", "quadrupole_coupling_size_MHz": 8.21, "highest_NQR_line_MHz": 1.75}, "Ir": {"Vzz_1e21_V_per_m2": 12.1, "asymmetry": 0.78, "Vzz_axis": "at 86° to its shortest bond (to Si)", "isotope": "191Ir", "quadrupole_coupling_size_MHz": 238, "highest_NQR_line_MHz": 131}, "Si1": {"Vzz_1e21_V_per_m2": 2.34, "asymmetry": 0.78}, "Si2": {"Vzz_1e21_V_per_m2": -1.97, "asymmetry": 0.21}, "Si3": {"Vzz_1e21_V_per_m2": 2.36, "asymmetry": 0.52}}}, "structure": {"cell": {"a": 10.038, "b": 4.038, "c": 12.824, "beta": 110.59}, "sites": [["Sc", "4i", 0.0187, 0, 0.3735], ["Sc", "4i", 0.1011, 0, 0.9213], ["Sc", "4i", 0.239, 0, 0.2258], ["Ir", "4i", 0.2549, 0, 0.5883], ["Si", "4i", 0.373, 0, 0.4531], ["Si", "4i", 0.3827, 0, 0.9257], ["Si", "4i", 0.4614, 0, 0.7644]], "relaxed_in": "r²SCAN", "starting_structure": "a calculated one from the Alexandria database"}, "ground_state": {"method": "r²SCAN", "program": "dft", "energy_above_hull_meV_per_atom": 37, "magnetic_order": "none"}, "notes_on_the_results": {"notes": ["By Löwdin's projections in the DFT code, Ir's d orbitals hold 8.12 electrons, and dxy + dx²−y² − (dxz + dyz)/2 − dz² is +0.05, with z along the axis of Vzz. These counts move charge from anions to cations, so they compare only between sites with like neighbours, and to about 0.03 electron. A positive imbalance makes Vzz more positive, but uneven p orbitals, which aren't counted, often outweigh it.", "The gradient at Ir is less sure than the known error says.", "At Sc1, Sc2, Sc3, Si1, Si2 and Si3, a coarser mesh of k-points may change the gradient by up to a quarter, or by 0.04 × 10²¹ V/m² where it is small.", "The remaining notes are on the crystal's structure and ground state.", "The crystal lies 37 meV per atom above another structure of this formula, one from the Materials Project in space group Pnma."]}, "run_times": {"this_property": ["r²SCAN single point with electric field gradients (14 atoms, 800 k-points): 2.2 min on 4 vCPUs (Intel Xeon).", "r²SCAN single point with electric field gradients on a coarser k-mesh as a check (14 atoms, 441 k-points): 33 s on 4 vCPUs (Intel Xeon).", "r²SCAN single point (14 atoms, 441 k-points): 13 s on 16 vCPUs (AMD EPYC).", "Together these used 15 vCPU-minutes."]}}